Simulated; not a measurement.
{"fragment": "Cl", "formula": "Cl", "face": "HfN(100)", "about": "Part of a network of reactions for the thermal atomic layer deposition of HfN on itself. The slab was cut from the crystal at rev-vdW-DF2's lattice (a = 4.529 Å), and is 6.9 Å thick, with its lowest 50% of atoms held and Hf and N outermost. In rev-vdW-DF2 it had the lowest surface energy of 6 endings with the film's own formula, of 6 low-index faces that aren't polar, each in its smallest cell. In rev-vdW-DF2's tests of this slab with Cl, CO and an adatom, a finer k-mesh than the energies' moved an energy of adsorption by up to 0.02 eV (1.1%), a wider cell (where the site was the same) by 0.01 eV (0.6%), and more held layers by 0.07 eV (3.0%), where the percentages are of those energies' mean size. Its low work function can bring the program's warning of density in the vacuum, but 7.5 Å more vacuum moved the energies of NH₃, NH₂ and Br by at most 0.001 eV (0.1% of their binding). Vibrations are taken on a rigid slab, so by the reduced mass the stretch of a bond to one of its N, other than H's, can be a quarter or more too low.", "method": "Plane-wave PAW DFT. rev-vdW-DF2 made the structures and vibrations, from starts that learned potentials proposed, and r²SCAN+rVV10, optB88-vdW and RPBE are single points on those structures. optB88-vdW is close kin to rev-vdW-DF2, so their agreement shows little, and RPBE has no dispersion, so it binds large fragments too weakly. A star marks what is adsorbed. Each fragment is alone in its cell on a clean face, where a film that grows is crowded and rough. Energies are electronic, with no zero-point energy unless they say so. The slab is Hf40N40, with its lowest 40 atoms held, in a cell of 1.03 nm² by 22.5 Å, with a dipole correction. Its k-mesh is 2×2 shifted for structures and 3×3 for energies, which are extrapolated from a Gaussian smearing of 0.2 eV. Each energy had a search for lower electronic states. rev-vdW-DF2's also tested for a magnet, and the other methods have spin only where it found one. Free molecules and solids were relaxed in rev-vdW-DF2 too, in cells and meshes of their own, and each method has one cutoff for them and the slab. Atoms count as bonded within 1.22 times the sum of their covalent radii plus 0.1 Å, and hollows of different stacking aren't told apart. Wavenumbers are with the slab held still, so by the reduced mass the stretch of a bond to one of its atoms is too low, by up to about half where that atom is much the lighter.", "search": "The learned potential PET-MAD relaxed 32 starts, which were made by docking it at random sites. Another learned potential relaxed 48 more starts. DFT relaxed 2 of the proposed structures.", "known_errors": ["Against 9 binding energies of H, O and small molecules on Ru, Rh and Ir, derived from measurements, the mean absolute error was 0.33 eV (29% of the mean size) in rev-vdW-DF2, 0.49 (43%) in r²SCAN+rVV10, 0.33 (29%) in optB88-vdW and 0.29 (25%) in RPBE. In rev-vdW-DF2, all of them were too strong. RPBE's error is mostly that of NH₃ and two alkanes, which it binds too weakly or not at all. In rev-vdW-DF2, 7 differences between them of over 0.2 eV (0.61 on average) were 25% off, and 100% had the right sign. So rev-vdW-DF2 missed our pass mark (0.2 eV and 25%, with differences under 50% off and 85% right in sign). Trends between faces are barely tested. No measured case had a halogen, a precursor or a large ligand, or was on Mo or a compound.", "A random 75 early fragments were searched again, about three times as hard and from another seed. In rev-vdW-DF2 that found a state over 0.1 eV lower (3% of a mean formation energy) in 6 of them, by at most 0.8 eV. The larger ones among them had had about 50 to 65 starts on PET-MAD, where later ones have 112."], "adsorption_energy_eV": {"reaction": "Cl(g) → Cl*", "unpaired_electrons_in_the_gas": 1, "rev-vdW-DF2": -4.76, "r²SCAN+rVV10": -5.07, "optB88-vdW": -4.83, "RPBE": -4.47, "range": "0.60 eV, 13% of their mean size (0.31 eV without RPBE)", "signs": "agree"}, "formation_energy_eV": {"reaction": "HCl(g) → Cl* + 0.5 H2(g)", "rev-vdW-DF2": -2.48, "r²SCAN+rVV10": -2.81, "optB88-vdW": -2.63, "RPBE": -2.27, "range": "0.54 eV, 21% of their mean size (0.33 eV without RPBE)", "signs": "agree"}, "desorption": {"about": "Whole, by detailed balance with an ideal gas, assuming that every collision sticks with no barrier, on 15 sites a nm². It may react sooner. The adsorbate's atoms vibrate harmonically on a rigid slab, with imaginary modes and those under 50 cm⁻¹ raised to that, which understates the entropy of what is loosely bound.", "°C": [200, 300, 400], "rev-vdW-DF2_zero_point_change_on_adsorbing_eV": 0.03, "free_energy_of_adsorption_at_10_Pa_eV": {"rev-vdW-DF2": [-3.79, -3.59, -3.4], "r²SCAN+rVV10": [-4.11, -3.91, -3.71], "optB88-vdW": [-3.87, -3.67, -3.47], "RPBE": [-3.5, -3.3, -3.11]}, "log10_rate_constant_per_s": {"rev-vdW-DF2": [-36.3, -27.5, -21.4], "r²SCAN+rVV10": [-39.6, -30.3, -23.7], "optB88-vdW": [-37.0, -28.2, -21.9], "RPBE": [-33.2, -25.0, -19.2], "range": [6.4, 5.3, 4.5], "range_without_RPBE": [3.3, 2.8, 2.3]}}, "in_rev-vdW-DF2": {"bonded": "Cl to 1 Hf", "bonds_to_the_slab_Å": {"Cl1–Hf(s)": [2.46]}, "bader_charge_e": -0.73, "work_function_eV": {"clean": 2.87, "with_it": 3.58}, "d_band_centre_of_the_bonded_atoms_when_clean_eV": 1.44, "largest_move_of_a_slab_atom_Å": 0.21, "wavenumbers_cm-1": "69 70 267", "poses_and_their_eV_above_it_on_the_structures_mesh": [["Cl to 1 Hf", 0.0], ["Cl to 2 Hf", 0.23]], "structure_Å": "Cl1 0.00 0.00 2.52; Hf(s) 0.00 0.00 0.07"}, "run_times": ["a search for a fragment's poses with the learned potential PET-MAD (81 atoms): 60 s on 16 vCPUs (AMD EPYC).", "relaxations with a learned potential, and not DFT (81 atoms): 3 s on one shared H100.", "rev-vdW-DF2 relaxation of a slab, 3 runs (80 to 81 atoms): 41 to 115 s each on 16 vCPUs (AMD EPYC, Intel Xeon).", "rev-vdW-DF2 single point on a slab, with a search for lower electronic states, 3 runs (80 to 81 atoms): 29 to 457 s each on 16 vCPUs (AMD EPYC).", "r²SCAN+rVV10 single point on a slab, with a search for lower electronic states, 2 runs (80 to 81 atoms): 399 to 596 s each on 16 vCPUs (Intel Xeon).", "optB88-vdW single point on a slab, with a search for lower electronic states, 2 runs (80 to 81 atoms): 100 to 164 s each on 16 vCPUs (AMD EPYC, Intel Xeon).", "RPBE single point on a slab, with a search for lower electronic states, 2 runs (80 to 81 atoms): 41 to 51 s each on 16 vCPUs (AMD EPYC).", "rev-vdW-DF2 force constants of an adsorbate by finite differences in the DFT code (81 atoms): 95 s on 16 vCPUs (AMD EPYC)."]}